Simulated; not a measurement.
{"formula": "C12H12Br4CuN2", "space_group": "P-1", "property": "band gap", "method": {"name": "HSE06, without phonons or spin–orbit coupling", "program": "dft", "known_error": "In our tests on 44 magnetic insulators of 3d metals, HSE06 missed the measured gap, mostly an edge of absorption, by 0.7 eV on average, and was usually too wide."}, "notes": ["The least direct gap is taken within one spin.", "Excitations within a partly filled d shell can absorb light far below this gap.", "Coordinates of k are in the reciprocal axes of the conventional cell.", "The remaining notes are on the crystal's structure and ground state.", "r²SCAN binds monovalent Cu in halides too weakly against divalent Cu and the metal, by 0.3 to 0.5 eV for each Cu atom in our tests against measurement. So it makes the real CuCl, CuBr and CuI unstable, and halides with less Cu too stable.", "r²SCAN+rVV10 can choose the wrong magnetic order, or give one to a crystal that really has none."], "caution": "The crystal's structure or ground state is in some doubt; see the notes after the results.", "values": {"band_gap_eV": 2.82, "gap_type": "between opposite spins", "valence_top_at": "zone-boundary point k = (0.5, 0, −0.5)", "conduction_bottom_at": "zone-boundary point k = (0, 0.5, 0)", "least_direct_gap_eV": 3.18, "least_direct_gap_at": "zone-boundary point k = (0, 0.5, 0)", "sizes_of_the_largest_moments_within_atomic_spheres_μB": {"Cu": 0.61}}, "structure": {"cell": {"a": 6.305, "b": 7.347, "c": 9.439, "alpha": 104.86, "beta": 88.97, "gamma": 115.8}, "sites": [["N", "2i", 0.1148, 0.1428, 0.8448], ["H", "2i", 0.0821, 0.7241, 0.5654], ["H", "2i", 0.2788, 0.9673, 0.5357], ["H", "2i", 0.2799, 0.7348, 0.4279], ["H", "2i", 0.3109, 0.4452, 0.5531], ["H", "2i", 0.3916, 0.5102, 0.2506], ["H", "2i", 0.4654, 0.2842, 0.9328], ["Cu", "1a", 0, 0, 0], ["C", "2i", 0.0171, 0.2232, 0.6305], ["C", "2i", 0.0412, 0.8803, 0.2593], ["C", "2i", 0.1646, 0.8019, 0.4812], ["C", "2i", 0.2565, 0.3579, 0.6349], ["C", "2i", 0.3448, 0.2721, 0.8464], ["C", "2i", 0.4218, 0.3833, 0.7427], ["Br", "2i", 0.0712, 0.7062, 0.8628], ["Br", "2i", 0.361, 0.0614, 0.2457]], "relaxed_in": "r²SCAN+rVV10", "starting_structure": "a measured one from the Crystallography Open Database"}, "ground_state": {"method": "r²SCAN+rVV10", "program": "dft", "energy_above_hull_meV_per_atom": 237, "band_gap_eV": 1.23, "magnetic_order": "ferromagnetic", "kind_of_order_is_decided_in_this_method": false}, "notes_on_the_results": {"notes": ["The valence top is in the majority spin, and the conduction bottom in the other.", "The remaining notes are on the crystal's structure and ground state.", "The magnetic order is undecided, since the lowest states are too close to rank with confidence.", "The gap depends on the order: in r²SCAN+rVV10 and on the same k-points, another state, with opposed spins and no net moment, has a gap that is 0.08 eV wider."]}, "run_times": {"this_property": ["HSE06 single point with band energies (31 atoms, 24 k-points, bands at 4 k-points, spin-polarised): 40 s on 16 vCPUs (AMD EPYC)."]}}